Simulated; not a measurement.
{"material": "A free film of monoclinic (P2₁/c) ZrO2 with (-111) faces, 10 layers of cations thick, at its crystal's own lattice, bare", "series": ["A free film of monoclinic (P2₁/c) ZrO2 with (-111) faces, at its crystal's own lattice, bare. What changes is the thickness.", "A free film of a compound in the phase monoclinic (P2₁/c) with (-111) faces, 10 layers of cations thick, at its crystal's own lattice, bare. What changes is the compound.", "A free film of ZrO2 with faces that come from the fluorite cube's {111}, 10 layers of cations thick, at its crystal's own lattice, bare. What changes is the phase and its face."], "method": "Plane-wave PAW DFT in VASP 6.6.1, with static nuclei and a 600 eV cutoff, on a neutral periodic film of Zr40O80 with 14 Å of vacuum and a dipole correction. It was cut from the crystal's r²SCAN+rVV10 structure (indexed on a cell of 5.130, 5.234 and 5.291 Å at 90.0°, 99.1° and 90.0°), with a face of 6.760 × 7.328 Å at 63.6°. Energies are on a 1×2 k-mesh that is shifted off Γ. Levels are on a 2×2 one with Γ, which can miss a band's edge, and so are HSE06's energies, as differences from r²SCAN+rVV10's. One-shot HSE06 is HSE06's energy and levels on r²SCAN+rVV10's orbitals, without self-consistency. There is no vibrational energy, substrate or electrode. The learned potential PET-MAD, with an electrostatic term of ours, relaxed 260 arrangements of a face on 1 cut between the layers of cations, with the inside held, and then 10 whole films. It also relaxed 3 starts made from the forms that like films take at another thickness or strain, in a smaller cell or in a like compound. With steps from PET-MAD, r²SCAN+rVV10 relaxed 1 structure. No larger cell was searched, and no other phase unless this film or a like one fell into it. Every atom was free, with no symmetry. The other functionals' values are single points on that structure and on its crystal's. By our own marks, a film keeps its phase if at most a twentieth of its middle layers' bonds break, as few are new, and as vectors they lie within 0.42 Å of the crystal's on average. A bond that moves by over 1.2 Å counts as broken.", "known_errors": ["r²SCAN+rVV10's bare surface energies, as means over Wulff shapes, against 17 measured on oxides, nearly all by calorimetry on powders: 28% off on average (our mark is 25%), and 7 are too large in size; the changes between them are 79% off (mark 50%), and 37 of 49 go the right way. This missed our marks. The measurements disagree too: monoclinic ZrO2 has 3.45 J/m² by its heat of solution (Radha et al., 2009), and 1.93 by that of adsorbing water (Drazin and Castro, 2015).", "r²SCAN+rVV10's shifts of the outer atoms, against 18 from diffraction on TiO2, Al2O3, MgO and ZnO: 64% off on average (our mark is 40%), and 12 are too large in size; 16 of 18 have the right sign. This missed our marks.", "The crystals' ionisation energies in HSE06, one-shot or self-consistent, against 9 from photoemission on oxides and GaN: 7% off on average (our mark is 10%), and 3 are too large in size; the changes between them are 71% off (mark 50%), and 24 of 27 go the right way. This missed our marks.", "A search with twice the effort, from another seed, found a lower form, by over 0.02 J/m², in 0 of 40 bare films that keep their phase. The largest gain was 0.00 J/m², or 0% of their mean surface energy.", "The records give the forms so found, but a film with no such start may have missed as much.", "In PBEsol, Quantum ESPRESSO's energies for each area differ from VASP's by 1.1% on average, in 82 of our bare films.", "On average over the 319 of our bare ZrO2 films that had both, one-shot HSE06 differs from self-consistent HSE06 by 0.2% in the energy for each area, +0.05 eV (+0.6%) in the ionisation energy and +0.12 eV (+2.4%) in the gap."], "thickness_at_the_crystal's_density_nm": 3.16, "r²SCAN+rVV10_phase": "Of the 134 bonds that its middle has as cut, it has broken 0, and it has made 0 new. As vectors they lie 0.01 Å from the crystal's. The coordination there is 6.7. So it keeps its phase.", "energies": {"about": "The film's energy over that of its crystal, for the area of its two faces, so it's their mean.", "surface_energy_J_per_m2": {"r²SCAN+rVV10": 1.36, "r²SCAN": 1.135, "PBEsol": 1.079, "LDA": 1.292, "one-shot HSE06": 1.038, "spread_as_percent_of_the_main_value": 24}, "the_compound's_usual_phase": "monoclinic (P2₁/c)", "the_film's_energy_over_that_phase's_crystal_meV_per_cation": {"r²SCAN+rVV10": 188.4, "r²SCAN": 157.2, "PBEsol": 149.4, "LDA": 179.0, "one-shot HSE06": 143.8}}, "r²SCAN+rVV10_stress": {"about": "The film's stress beyond its crystal's, as the mean of its two faces. It's positive where a face would shrink, and x is along the cell's first axis.", "surface_stress_N_per_m": {"xx": 3.67, "yy": 2.2, "xy": 0.15}}, "levels_eV": {"the_top's_vacuum_over_the_bottom's": {"r²SCAN+rVV10": 0.0, "r²SCAN": 0.0, "PBEsol": 0.0, "LDA": 0.0}, "about_the_edges": "Against the vacuum beside each face. The film's own edges are its last filled and first empty levels, wherever in the film they lie. The crystal's edges are those of the bulk, placed by the mean potential at the middle layers' cations, so they leave out surface states and confinement.", "the_film's_own_edges": {"r²SCAN+rVV10": {"top": {"ionisation_energy": 6.85, "electron_affinity": 3.01}, "bottom": {"ionisation_energy": 6.85, "electron_affinity": 3.01}, "gap": 3.85}, "one-shot HSE06": {"top": {"ionisation_energy": 7.6, "electron_affinity": 2.57}, "bottom": {"ionisation_energy": 7.6, "electron_affinity": 2.57}, "gap": 5.03}}, "the_crystal's_edges": {"r²SCAN+rVV10": {"top": {"ionisation_energy": 7.17, "electron_affinity": 3.03}, "bottom": {"ionisation_energy": 7.18, "electron_affinity": 3.03}, "gap": 4.15}, "one-shot HSE06": {"top": {"ionisation_energy": 7.9, "electron_affinity": 2.59}, "bottom": {"ionisation_energy": 7.91, "electron_affinity": 2.59}, "gap": 5.31}}}, "r²SCAN+rVV10_structure": {"about": "Coordinations are Hoppe's effective ones, with their weighted bond lengths. An anion's charge is Bader's, with its hydrogens'. A face's anions are those down to 1.2 Å under its outer layer of cations.", "space_group_within_0.05_A": "P-1", "its_cut_leaves_two_like_faces": true, "the_crystal": {"coordination": 6.7, "bond_A": 2.143, "bader_charge_e": 2.68, "anions": ["4 O on 3 cations at 2.10 Å, -1.31 e", "4 O on 4 cations at 2.21 Å, -1.36 e"]}, "layers_of_cations_from_the_top": {"coordination": [5.8, 6.8, 6.7, 6.7, 6.7, 6.7, 6.7, 6.7, 6.8, 5.8], "bond_A": [2.123, 2.143, 2.143, 2.143, 2.143, 2.143, 2.143, 2.143, 2.144, 2.123], "bader_charge_e": [2.64, 2.68, 2.68, 2.68, 2.68, 2.68, 2.68, 2.67, 2.68, 2.64]}, "spacings_between_them_A": [3.175, 3.165, 3.164, 3.163, 3.163, 3.163, 3.165, 3.165, 3.174], "their_changes_from_the_crystal's_percent": [0.5, 0.1, 0.1, 0.1, 0.1, 0.1, 0.2, 0.1, 0.5], "each_face's_anions_and_any_foreign_ones_inside": {"top": ["1 O on 2 cations at 1.98 Å, -1.21 e", "4 O on 3 cations at 2.15 Å, -1.34 e", "2 O on 4 cations at 2.20 Å, -1.36 e"], "bottom": ["1 O on 2 cations at 1.98 Å, -1.21 e", "4 O on 3 cations at 2.15 Å, -1.34 e", "2 O on 4 cations at 2.20 Å, -1.36 e"]}, "cell_A": [[6.76, 0.0, 0.0], [3.255, 6.566, 0.0], [0.0, 0.0, 44.9]], "fractional_positions": {"O": "0.2454 0.3993 0.8446; 0.6232 0.5320 0.8349; 0.1571 0.0435 0.8327; 0.8578 0.7114 0.8249; 0.5892 0.0732 0.8184; 0.2666 0.7173 0.8013; 0.8213 0.2414 0.7968; 0.1710 0.3737 0.7890; 0.5638 0.7823 0.7751; 0.9218 0.8952 0.7664; 0.4765 0.4192 0.7615; 0.1634 0.0665 0.7515; 0.8837 0.4442 0.7413; 0.5699 0.0888 0.7318; 0.1259 0.6157 0.7273; 0.4873 0.7362 0.7191; 0.8701 0.1383 0.7039; 0.2262 0.2645 0.6955; 0.7854 0.7871 0.6909; 0.4682 0.4356 0.6813; 0.1910 0.8094 0.6711; 0.8739 0.4574 0.6613; 0.4332 0.9804 0.6569; 0.7881 0.1069 0.6483; 0.1766 0.5035 0.6334; 0.5315 0.6299 0.6250; 0.0908 0.1532 0.6205; 0.7741 0.8011 0.6110; 0.4960 0.1752 0.6003; 0.1794 0.8230 0.5909; 0.7386 0.3463 0.5864; 0.0932 0.4732 0.5779; 0.4823 0.8686 0.5630; 0.8369 0.9954 0.5545; 0.3963 0.5188 0.5500; 0.0794 0.1667 0.5406; 0.8013 0.5406 0.5298; 0.4845 0.1886 0.5204; 0.0440 0.7118 0.5160; 0.3985 0.8389 0.5074; 0.7878 0.2337 0.4926; 0.1423 0.3608 0.4841; 0.7017 0.8841 0.4796; 0.3850 0.5320 0.4702; 0.1069 0.9058 0.4594; 0.7900 0.5539 0.4500; 0.3494 0.0771 0.4455; 0.7039 0.2040 0.4370; 0.0931 0.5993 0.4221; 0.4477 0.7261 0.4136; 0.0069 0.2495 0.4091; 0.6902 0.8973 0.3997; 0.4122 0.2713 0.3890; 0.0954 0.9193 0.3795; 0.6548 0.4426 0.3750; 0.0096 0.5689 0.3666; 0.3981 0.9655 0.3517; 0.7531 0.0918 0.3431; 0.3123 0.6150 0.3387; 0.9952 0.2630 0.3290; 0.7180 0.6366 0.3187; 0.4009 0.2851 0.3091; 0.9602 0.8077 0.3045; 0.3161 0.9340 0.2961; 0.6994 0.3355 0.2809; 0.0607 0.4562 0.2727; 0.6167 0.9830 0.2682; 0.3029 0.6276 0.2587; 0.0232 0.0052 0.2485; 0.7103 0.6526 0.2385; 0.2648 0.1766 0.2336; 0.6227 0.2896 0.2249; 0.0162 0.6977 0.2110; 0.3656 0.8303 0.2031; 0.9202 0.3544 0.1987; 0.5978 0.9986 0.1817; 0.3291 0.3602 0.1750; 0.0299 0.0281 0.1673; 0.5637 0.5397 0.1651; 0.9415 0.6725 0.1554", "Zr": "0.9896 0.3868 0.8249; 0.5027 0.8301 0.8189; 0.4539 0.3881 0.8128; 0.9437 0.9379 0.8127; 0.2847 0.7532 0.7542; 0.8027 0.2094 0.7490; 0.2424 0.3046 0.7447; 0.7678 0.7535 0.7387; 0.5878 0.1246 0.6838; 0.1124 0.5715 0.6779; 0.5473 0.6732 0.6743; 0.0714 0.1207 0.6687; 0.8923 0.4897 0.6133; 0.4175 0.9377 0.6075; 0.8528 0.0386 0.6039; 0.3779 0.4863 0.5980; 0.1978 0.8556 0.5428; 0.7228 0.3028 0.5370; 0.1578 0.4045 0.5334; 0.6832 0.8517 0.5276; 0.5030 0.2208 0.4724; 0.0285 0.6683 0.4666; 0.4635 0.7697 0.4630; 0.9886 0.2170 0.4572; 0.8085 0.5861 0.4020; 0.3334 0.0337 0.3961; 0.7687 0.1349 0.3925; 0.2939 0.5827 0.3867; 0.1147 0.9518 0.3313; 0.6389 0.3991 0.3257; 0.0739 0.5010 0.3221; 0.5985 0.9476 0.3162; 0.4189 0.3181 0.2613; 0.9443 0.7671 0.2553; 0.3839 0.8622 0.2510; 0.9020 0.3185 0.2458; 0.2431 0.1339 0.1873; 0.7333 0.6836 0.1872; 0.6841 0.2415 0.1811; 0.1976 0.6847 0.1751"}}, "run_times": ["a crystal's r²SCAN+rVV10 relaxation in VASP, with steps from PET-MAD (12 atoms): 274 s on 16 vCPUs (AMD EPYC).", "a search of the faces with the learned potential PET-MAD, 2 runs (120 atoms): 132 to 216 s each on 16 vCPUs (Intel Xeon).", "a film's r²SCAN+rVV10 relaxation in VASP, with steps from PET-MAD, 2 runs (120 atoms): 1,770 to 3,059 s each on 32 vCPUs (Intel Xeon).", "relaxations with the learned potential PET-MAD (120 atoms): 83 s on 8 vCPUs (AMD EPYC).", "a film's single points in VASP, in r²SCAN+rVV10, r²SCAN, PBEsol and the LDA, with Bader's charges by critic2 (120 atoms): 3,351 s on 32 vCPUs (AMD EPYC).", "a film's one-shot HSE06 single point in VASP, after one in r²SCAN+rVV10 (120 atoms): 4,105 s on 32 vCPUs (AMD EPYC).", "a crystal's single points in VASP, in r²SCAN+rVV10, r²SCAN, PBEsol and the LDA, with Bader's charges by critic2 (12 atoms): 253 s on 8 vCPUs (AMD EPYC).", "a crystal's one-shot HSE06 single point in VASP, after one in r²SCAN+rVV10, 2 runs (12 atoms): 197 to 276 s each on 8 vCPUs (AMD EPYC).", "a crystal's single points in VASP, in r²SCAN+rVV10, r²SCAN, PBEsol and the LDA, with Bader's charges by critic2 (12 atoms): 179 s on 16 vCPUs (AMD EPYC)."]}